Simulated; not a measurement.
{"formula": "Fe6PdPt5", "space_group": "Immm", "property": "magnetic moments under pressure", "method": {"name": "r²SCAN, from cells of slightly less and more volume with the shape and atoms relaxed, at 0 K", "program": "dft", "known_error": "In our tests of r²SCAN on three strongly magnetic metals, the net moment's fall with pressure was within 12% of the measured one in two of them, but three times too small in YFe₂, and in 29 crystals whose d ln m/d ln V was 1 or more, another meta-GGA found no magnetic order in half, and typically differed by a factor of two in the rest."}, "notes": ["The values leave out spin–orbit coupling.", "The remaining notes are on the crystal's structure and ground state.", "r²SCAN puts the magnetic metals Cr, Fe and Co too low in energy beside many of their compounds, so one that has been made can seem unstable, most of all where that element is among its competing phases.", "r²SCAN can give a metal moments that are too large, or that the real one lacks, and can choose the wrong order."], "values": {"log_moment_slope_with_log_volume": 0.41, "hydrostatic_bulk_modulus_GPa": 210}, "structure": {"cell": {"a": 3.863, "b": 7.441, "c": 11.582}, "sites": [["Fe", "4g", 0, 0.2504, 0], ["Fe", "8l", 0, 0.2497, 0.333], ["Pd", "2b", 0, 0.5, 0.5], ["Pt", "2c", 0.5, 0.5, 0], ["Pt", "4i", 0, 0, 0.1651], ["Pt", "4j", 0.5, 0, 0.3327]], "relaxed_in": "r²SCAN", "starting_structure": "a calculated one from the Alexandria database"}, "ground_state": {"method": "r²SCAN", "program": "dft", "energy_above_hull_meV_per_atom": 1, "magnetic_order": "ferromagnetic"}, "notes_on_the_results": {"notes": ["With 2% less and more volume (steps of 0.02 in ln V), and the shape and atoms relaxed, in the same magnetic order, the pressure changes by +4.40 and −3.99 GPa, which is a bulk modulus of 210 GPa. Each 1% of volume changes a by 0.35%, b by 0.30% and c by 0.35%.", "The integral of the spin density's size, which is 1.94 μB per atom, changes by −0.85% when squeezed and by +0.81% when stretched, so d ln m/d ln V is 0.41. The net moment changes by −0.160 and +0.152 μB per formula unit."]}, "run_times": {"this_property": ["r²SCAN relaxation in a fixed cell, 6 runs (12 atoms, 540 k-points, spin-polarised): from 24 s (3 steps) to 82 s (2 steps) on 16 vCPUs, summing to 5.2 min."]}}